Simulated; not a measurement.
{"formula": "SnSe", "space_group": "Pnma", "property": "relaxed structure and ground state", "method": {"name": "PBE0", "program": "dft", "in_general": "The crystal is relaxed with density functional theory in a plane-wave PAW code, using PBE0, a hybrid functional with a quarter of exact exchange, with spin. DFT starts from a learned potential's guess (PET-MAD or PET-OMat) where that lies near the starting structure, and from the starting structure too where the guess goes far. A few collinear magnetic orders are tried wherever a moment survives, and the relaxation keeps the starting symmetry unless such an order lowers it. All this is at 0 K, for perfectly ordered crystals, without zero-point energy, spin–orbit coupling, a Hubbard U or long-range dispersion forces. Here r²SCAN relaxes each crystal first and searches its magnetic orders. PBE0 then relaxes it again on a coarser k-mesh, and its energy is corrected to the usual mesh by the change that r²SCAN shows between the two. In HSE06, where we tested it, that leaves an error of about 2 meV per atom in an insulator, and up to 20 in a metal. Where both functionals give a crystal no moments and a gap of over 0.15 eV, and r²SCAN shows that the coarser mesh displaces its structure, that is corrected in the same way."}, "structure": {"cell": {"a": 11.681, "b": 4.134, "c": 4.635}, "sites": [["Sn", "4c", 0.1208, 0.25, 0.1204], ["Se", "4c", 0.3521, 0.25, 0.0119]], "relaxed_in": "PBE0", "starting_structure": "a calculated one from the Materials Project", "before_relaxation": {"space_group": "Pnma", "cell": {"a": 11.664, "b": 4.126, "c": 4.701}, "sites": [["Sn", "4c", 0.1188, 0.25, 0.1234], ["Se", "4c", 0.3514, 0.25, 0.0092]]}}, "values": {"volume_Å3_per_atom": 27.98, "density_g_per_cm3": 5.87, "formation_energy_eV_per_atom": -0.438, "band_gap_eV": 1.76, "least_direct_gap_eV": 2.06, "magnetic_order": "none"}, "notes_on_the_results": {"notes": ["Relaxed SnSe: space group Pnma, 8 atoms in the primitive cell, 27.98 Å³ per atom, 5.87 g/cm³", "Neighbours: Sn has 3 Se (1 at 2.75 and 2 at 2.77 Å) [SnSe₃ trigonal pyramid]. Se has 3 Sn (1 at 2.75 and 2 at 2.77 Å). The shortest Sn–Sn distance is 3.67 Å.", "The strongest bonds, judged by their lengths, form layers, and the shortest contact between those is Sn–Se at 3.57 Å.", "Formation energy: −0.438 eV per atom, from grey Sn (space group Fd-3m) and trigonal Se (space group P3_121).", "Magnetism: no moments.", "r²SCAN had relaxed the crystal to 28.29 Å³ per atom.", "Band gap (PBE0): 1.76 eV, indirect, from a point near k = (0, 0, 0.33) to a point near k = (0, 0.33, 0). The least direct gap is 2.06 eV, at a point near k = (0, 0.32, 0). On this structure r²SCAN's gap is 1.02 eV, and its least direct gap is 1.32 eV. Here k is in the reciprocal axes of the conventional cell."]}, "run_times": {"this_calculation": ["r²SCAN single point, 3 runs (8 atoms): from 7 s (30 k-points) to 41 s (40 k-points, spin-polarised) on 4 vCPUs (Intel Xeon), summing to 67 s.", "r²SCAN relaxation (8 atoms, 40 k-points, 9 steps): 61 s on 4 vCPUs (Intel Xeon).", "r²SCAN relaxation (8 atoms, 168 k-points, 9 steps): 28 s on 16 vCPUs (Intel Xeon).", "PBE0 relaxation (8 atoms, 30 k-points, 8 steps): 3.0 min on 16 vCPUs (Intel Xeon).", "r²SCAN single point with band energies, 3 runs (8 atoms, 48 k-points): from 14 s (bands at 50 k-points) to 24 s (bands at 85 k-points) on 4 vCPUs (Intel Xeon), summing to 52 s.", "PBE0 single point with band energies (8 atoms, 72 k-points, bands at 6 k-points): 4.2 min on 16 vCPUs (Intel Xeon).", "Together these used 2.2 vCPU-hours."]}}